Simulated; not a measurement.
{"formula": "AgUI6", "space_group": "P-31m", "property": "altermagnetism and spin splitting", "method": {"name": "r²SCAN+rVV10", "program": "dft", "known_error": "Its classing of a given order agreed with a second analysis for all 137 antiferromagnets in our tests, so it is as sure as the calculated order and structure."}, "notes": ["These values belong to the calculated collinear order, which may well not be the real one, and another order would have others.", "The values leave out spin–orbit coupling.", "The remaining notes are on the crystal's structure and ground state.", "A partly filled 5f shell has several states in r²SCAN, and a calculation can end in one that is up to 0.1 eV per atom above the lowest, with another gap and another ranking of the magnetic orders.", "The moments on uranium are the spins alone, without the orbital moment, which opposes the spin and is usually as large or larger. The real moments on uranium, and their order, may be quite different, or they may vanish.", "r²SCAN puts the filled 5f levels of uranium too high and the empty ones too low, so the real gap may be much wider than r²SCAN's, as it was by 1.5 to 2 eV in our tests of three dioxides.", "r²SCAN+rVV10 can choose the wrong magnetic order, or give one to a crystal that really has none."], "caution": "The crystal's structure or ground state is in some doubt; see the notes after the results.", "values": {"is_altermagnet": false, "largest_spin_moment_within_a_sphere_μB": 1.45}, "structure": {"cell": {"a": 7.268, "c": 6.99}, "sites": [["Ag", "1a", 0, 0, 0], ["U", "1b", 0, 0, 0.5], ["I", "6k", 0.3299, 0, 0.258]], "relaxed_in": "r²SCAN+rVV10", "starting_structure": "a guess, made by putting other elements into another crystal's structure, and relaxing or resizing it with learned potentials"}, "ground_state": {"method": "r²SCAN+rVV10", "program": "dft", "energy_above_hull_meV_per_atom": 0, "magnetic_order": "antiferromagnetic"}, "notes_on_the_results": {"notes": ["In the calculated order, spins are parallel out to 6.99 Å, and opposed in 2/3 of the U–U pairs at 7.27 Å and in 2/3 at 10.08 Å. The real crystal's pattern can be another.", "It isn't an altermagnet, since a translation takes one spin's atoms to the other's, which makes the two spins' bands the same at every k-point. None of the orders that were searched is one.", "The remaining notes are on the crystal's structure and ground state.", "The ground state's band edges weren't searched for again with spin–orbit coupling, so its gap with that may be too wide."]}}